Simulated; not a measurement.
{"formula": "Ba3MgU2O9", "space_group": "P-3m1", "property": "Bader charges", "method": {"name": "r²SCAN+U (U = 1 eV on uranium), with Bader's analysis of the density", "program": "our DFT code", "known_error": "In our tests on over 100 crystals, our DFT code's and VASP's mean charges of an element differed by 0.01 e in the median, and by about 0.3 e at most, in perchlorates, where our DFT code's match a calculation with all the electrons."}, "notes": ["Sites are numbered by element in the order of the structure's list, and are given only where an element's atoms differ by 0.05 e or more.", "A Bader charge is not an oxidation state: in a salt it's usually smaller, and in an alloy it also counts how the atoms share the space.", "Our own script averages the atoms' charges, and gives any maximum of the density on a bond between two like atoms of a non-metal or metalloid to those atoms.", "The values leave out spin–orbit coupling.", "The remaining notes are on the crystal's structure and ground state.", "The ground state's moments on uranium are the spins alone, without the orbital moments that spin–orbit coupling brings. The real moments on uranium, and their order, may be quite different, or they may vanish.", "In our tests on UO₂, CeO₂ and CeF₃, the gap in r²SCAN+U was about 1 to 3 eV too narrow (against the measured gaps in Chen and Kaltsoyannis, J. Phys. Chem. C 126, 11426, 2022; Lukens et al., Chemical Science, 2023; and Itoh et al., Journal of Luminescence, 2009).", "With spin–orbit coupling a gap in r²SCAN+U is usually too narrow, so it needn't be nearer the real one than the gap without.", "r²SCAN+U can choose the wrong magnetic order, or give one to a crystal that really has none."], "caution": "The crystal's structure or ground state is in some doubt; see the notes after the results.", "structure": {"cell": {"a": 6.034, "c": 7.456}, "sites": [["Ba", "1a", 0, 0, 0], ["Ba", "2d", "1/3", "2/3", 0.3485], ["Mg", "1b", 0, 0, 0.5], ["U", "2d", "1/3", "2/3", 0.8213], ["O", "3e", 0.5, 0, 0], ["O", "6i", 0.1665, 0.8335, 0.6649]], "relaxed_in": "r²SCAN+U (U = 1 eV on uranium)", "starting_structure": "a calculated one from the Alexandria database"}, "values": {"mean_charges_e": {"Ba": 1.59, "Mg": 1.76, "U": 2.74, "O": -1.33}, "charges_of_unlike_sites_e": {"O1": -1.3, "O2": -1.35}, "mean_basin_volumes_Å3": {"Ba": 23.5, "Mg": 4.8, "U": 14.7, "O": 14.5}}, "ground_state": {"method": "r²SCAN+U", "program": "our DFT code", "energy_above_hull_meV_per_atom": 0, "magnetic_order": "antiferromagnetic"}, "notes_on_the_results": {"notes": ["The remaining notes are on the crystal's structure and ground state.", "One compound that might be among its lowest competing phases, Ba₁₇U₁₁O₄₂ (from the Materials Project, space group P-1, with 70 atoms in its primitive cell), went uncalculated, so the energy above the hull may be too low."]}, "run_times": {"this_property": ["Our DFT code, r²SCAN+U single point with Bader charges (15 atoms, 144 k-points, spin-polarised): 3.8 min on 4 vCPUs (Intel Xeon)."]}}